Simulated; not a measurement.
{"formula": "BaRuIn4", "space_group": "Pmma", "property": "Bader charges", "method": {"name": "r²SCAN, with Bader's analysis of the density", "program": "our DFT code", "known_error": "In our tests on over 100 crystals, our DFT code's and VASP's mean charges of an element differed by 0.01 e in the median, and by about 0.3 e at most, in perchlorates, where our DFT code's match a calculation with all the electrons."}, "notes": ["Sites are numbered by element in the order of the structure's list, and are given only where an element's atoms differ by 0.05 e or more.", "A Bader charge is not an oxidation state: in a salt it's usually smaller, and in an alloy it also counts how the atoms share the space.", "Our own script averages the atoms' charges, and gives any maximum of the density on a bond between two like atoms of a non-metal or metalloid to those atoms.", "Electrons between the atoms, as in an electride, count as an atom's unless the density has a maximum there."], "structure": {"cell": {"a": 8.655, "b": 4.433, "c": 8.085}, "sites": [["Ba", "2e", 0.25, 0, 0.3905], ["Ru", "2e", 0.25, 0, 0.819], ["In", "2a", 0, 0, 0], ["In", "2f", 0.25, 0.5, 0.0519], ["In", "4j", 0.0724, 0.5, 0.7072]], "relaxed_in": "r²SCAN", "starting_structure": "a calculated one from the Open Quantum Materials Database"}, "values": {"mean_charges_e": {"Ba": 1.19, "Ru": -0.93, "In": -0.06}, "charges_of_unlike_sites_e": {"In1": 0.17, "In2": -0.1, "In3": -0.16}, "mean_basin_volumes_Å3": {"Ba": 28.4, "Ru": 22.6, "In": 26.0}}, "ground_state": {"method": "r²SCAN", "program": "our DFT code", "energy_above_hull_meV_per_atom": 81, "magnetic_order": "none"}, "run_times": {"this_property": ["Our DFT code, r²SCAN single point with Bader charges (12 atoms, 300 k-points): 13 s on 16 vCPUs (AMD EPYC)."]}}